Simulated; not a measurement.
{"formula": "La4PdIn", "space_group": "F-43m", "property": "relaxed structure and formation energy", "method": {"name": "r²SCAN", "program": "dft", "known_error": "On alloys and other crystals with few anions or none in our tests, it missed measured formation enthalpies by 0.05 eV per atom and volumes by 1.5% on average. Its competing phases and elements may have used any of our builds. Put on one zero, their energies agreed within 0.13 meV per atom in nine of ten, but about one magnetic run in fifty ended in another state."}, "notes": ["A learned potential took the relaxation's first steps, and DFT finished it. No distortion of lower symmetry was looked for, except any that an order of spins or orbitals brings, so the crystal may be unstable against one.", "The hull is built from a list of measured and predicted phases of these elements, in the same method. Most of those were relaxed by a learned potential and then loosely by DFT, which in a few left the potential's cell as it was.", "In our tests the cohesive energies of 22 transition metals missed by 0.4 eV per atom on average, and a compound carries its elements' errors in proportion.", "The states at the Fermi level are averaged over about 0.1 eV.", "A label such as La1 counts that element's sites, in the structure's order.", "The formation energy is relative to double hcp La, fcc Pd (ferromagnetic in r²SCAN, unlike the real metal; the moments lower that metal by about 10 meV per Pd atom) and tetragonal In.", "Our list of phases has no other structure of this formula, so none was compared."], "caution": "Some of these results are doubtful; see the notes after them.", "structure": {"cell": {"a": 14.444}, "sites": [["La", "16e", 0.1009, 0.1009, 0.1009], ["La", "24f", 0.3151, 0, 0], ["La", "24g", 0.5522, 0.25, 0.25], ["Pd", "16e", 0.8925, 0.8925, 0.8925], ["In", "16e", 0.3291, 0.3291, 0.3291]], "relaxed_in": "r²SCAN", "before_relaxation": {"source": "a calculated one from the Alexandria database", "space_group": "F-43m", "cell": {"a": 14.439}, "sites": [["La", "16e", 0.101, 0.101, 0.101], ["La", "24f", 0.3147, 0, 0], ["La", "24g", 0.5521, 0.25, 0.25], ["Pd", "16e", 0.8925, 0.8925, 0.8925], ["In", "16e", 0.3297, 0.3297, 0.3297]]}}, "values": {"formation_energy_eV_per_atom": -0.526, "energy_above_hull_meV_per_atom": 17, "cohesive_energy_eV_per_atom": 4.23, "band_gap_eV": 0.0, "states_at_fermi_level_per_eV_per_atom": 0.96, "unenhanced_sommerfeld_coefficient_mJ_per_K2_per_mol_of_atoms": 2.27, "density_g_per_cm3": 6.85, "volume_Å3_per_atom": 31.39, "magnetic_order": "ferromagnetic", "kind_of_order_is_decided_in_this_method": true, "net_moment_μB_per_formula_unit": 1.09, "dimensions_of_bonding": 3, "is_polar": false, "nearest_neighbours_Å": {"La–Pd": 3.01, "In–In": 3.23, "La–In": 3.5}, "neighbours": {"La1": "3 Pd at 3.01 Å, 3 In at 3.59 Å and 6 La (3 at 3.72 and 3 at 3.76 Å)", "La2": "2 In at 3.50 Å, 2 Pd at 3.72 Å and 10 La (2 at 3.72, 4 at 3.78 and 4 at 3.81 Å)", "La3": "2 Pd at 3.02 Å (149° apart), 2 In at 3.61 Å and 10 La (2 at 3.76, 4 at 3.81 and 4 at 4.04 Å)", "Pd": "9 La (3 at 3.01, 3 at 3.02 and 3 at 3.72 Å)", "In": "3 In at 3.23 Å and 9 La (3 at 3.50, 3 at 3.59 and 3 at 3.61 Å) [icosahedron]"}, "lowest_mixture_of_other_formulas": [{"formula": "La3In", "space_group": "P6_3/mmc", "share_of_atoms": 0.667, "formation_energy_eV_per_atom": -0.392, "structure_is_by_analogy": true}, {"formula": "LaPd", "space_group": "Cmcm", "share_of_atoms": 0.333, "formation_energy_eV_per_atom": -0.844, "structure_is_from": "the Materials Project"}], "energy_above_that_mixture_meV_per_atom": 17}, "notes_on_the_results": {"notes": ["The La₃In in the mixture lies 6 meV per atom below a measured form, which is in space group Pm-3m (COD 1538828).", "The relaxed crystal is itself among the listed phases, one from Alexandria.", "DFT often gives a metal weak moments that the real one lacks, so this one's may not be real."]}, "run_times": {"relaxation_and_ground_state": ["The learned potential PET-MAD, first guess at the structure, which DFT may not use (24 atoms): 12 s on 4 vCPUs (AMD EPYC).", "r²SCAN single point, 6 runs (spin-polarised): from 22 s (24 atoms, 16 k-points) to 26 min (96 atoms, 32 k-points) on 16 vCPUs, summing to 49 min.", "r²SCAN single point, 7 runs (24 atoms): from 77 s (4×4×4 k-mesh, light settings) to 4.7 min (128 k-points, spin-polarised) on 4 vCPUs, summing to 19 min.", "r²SCAN single point (48 atoms, 64 k-points, spin-polarised): 15 s on one H100 GPU.", "r²SCAN relaxation (24 atoms, 4×4×4 k-mesh, spin-polarised, 5 steps): 3.6 min on 4 vCPUs (AMD EPYC 9R45).", "r²SCAN single point with band energies (24 atoms, 128 k-points, bands at 32 k-points, spin-polarised): 13 min on 4 vCPUs (Intel Xeon Platinum 8259CL).", "Together these used 15 vCPU-hours and 15 s of an H100."]}}